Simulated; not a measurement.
{"formula": "Ti5TaRu6", "space_group": "Immm", "property": "Mössbauer parameters", "of": {"nucleus": "99Ru"}, "method": {"name": "r²SCAN", "program": "dft", "known_error": "In our tests its isomer shifts missed 11 measured ones by 0.06 mm/s on average, of a range of 1.9."}, "notes": ["The parameters are for atoms at rest. Velocities are for the γ ray of 89.4 keV. The coupling is eQVzz, for the excited level's tabulated quadrupole moment Q of +231 mb (Stone, IAEA, INDC(NDS)-0833, 2021). A site's number counts its element's sites in the structure's order.", "The isomer shift is against Ru metal, from the density at the nucleus by a straight line that is fitted to the measured shifts of 11 sites. Four of those are complex ions, which we calculated in salts of our own choice. We haven't compared this nucleus's calculated couplings with measured ones.", "Spin–orbit coupling is left out, which can move the gradients at and beside Ta. In our tests it moved some heavy elements' by next to nothing, and Bi's in Bi₂Se₃ by over half.", "Where the asymmetry is near 1, the signs and Vzz's axis say little."], "structure": {"cell": {"a": 4.359, "b": 6.163, "c": 13.073}, "sites": [["Ti", "2a", 0, 0, 0], ["Ti", "4i", 0, 0, 0.3319], ["Ti", "4j", 0.5, 0, 0.1672], ["Ta", "2d", 0.5, 0, 0.5], ["Ru", "4h", 0, 0.2519, 0.5], ["Ru", "8l", 0, 0.2491, 0.1671]], "relaxed_in": "r²SCAN", "starting_structure": "a calculated one from the Alexandria database"}, "values": {"sites": {"Ru1": {"isomer_shift_mm_per_s": 0.02, "quadrupole_coupling_mm_per_s": 0.02, "Vzz_1e21_V_per_m2": 0.27, "asymmetry": 0.93, "Vzz_axis": "along b"}, "Ru2": {"isomer_shift_mm_per_s": 0.02, "quadrupole_coupling_mm_per_s": 0.02, "Vzz_1e21_V_per_m2": 0.23, "asymmetry": 0.57, "Vzz_axis": "along its bonds to Ta and Ti"}}, "mean_isomer_shift_mm_per_s": 0.02}, "ground_state": {"method": "r²SCAN", "program": "dft", "energy_above_hull_meV_per_atom": 0, "magnetic_order": "none"}, "notes_on_the_results": {"notes": ["By Löwdin's projections, Ru1's d orbitals hold 7.40 electrons, and dxy + dx²−y² − (dxz + dyz)/2 − dz² is 0.00, with z along the axis of Vzz; Ru2's d orbitals hold 7.41 electrons, and dxy + dx²−y² − (dxz + dyz)/2 − dz² is +0.02, with z along the axis of Vzz. These counts move charge from anions to cations, so they compare only between sites with like neighbours, and to about 0.03 electron. A positive imbalance makes Vzz more positive, but uneven p orbitals, which aren't counted, often outweigh it."]}, "run_times": {"this_property": ["r²SCAN single point with electric field gradients (12 atoms, 1,125 k-points): 19 s on 16 vCPUs (AMD EPYC).", "r²SCAN single point with electric field gradients (12 atoms, 480 k-points): 27 s on 4 vCPUs (AMD EPYC).", "r²SCAN single point (12 atoms, 480 k-points): 36 s on 4 vCPUs (AMD EPYC).", "Together these used 9.3 vCPU-minutes."]}}